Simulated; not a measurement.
{"formula": "Y3Mg3Ir2Ag", "space_group": "P-62m", "property": "surface energy and work function", "of": {"face": "(0 0 0 1)", "terminations": ["Mg3Ir2, with Y3Ag at 2.02 Å beneath it as cut", "Y3Ag, with Mg3Ir2 at 2.02 Å beneath it as cut"]}, "method": {"name": "r²SCAN on a slab", "program": "dft", "known_error": "In our r²SCAN tests, work functions were 0.2 eV too low on average and up to 0.7 (37 faces of 16 crystals), and five elements' mean surface energies within 21% of measurement; compounds' are untested."}, "notes": ["The surface stress is rough: in our test on one face of a metal, it went from 0.8 to 1.9 N/m with the mesh and the thickness.", "The cut breaks 19.0 Y–Mg (3.14 to 3.39 Å), 12.6 Y–Ir (3.00 Å) and 6.3 Mg–Ag (2.75 Å) bonds per nm², for the two new faces together.", "The slab's two sides differ, so its energy and stress are their means, and any pair of numbers is in the order of the terminations.", "The slab is bare and stoichiometric. A learned potential (PET-OMat) chose its cut and starting positions, from which r²SCAN relaxed it, with its middle held. A reconstruction may have been missed, and no other thickness was tried.", "The values leave out spin–orbit coupling."], "structure": {"cell": {"a": 7.401, "c": 4.034}, "sites": [["Y", "3f", 0.4215, 0, 0], ["Mg", "3g", 0.7469, 0, 0.5], ["Ir", "2d", "1/3", "2/3", 0.5], ["Ag", "1a", 0, 0, 0]], "relaxed_in": "r²SCAN", "starting_structure": "a calculated one from the Open Quantum Materials Database", "slab": {"atoms": 27, "thickness_A": 12.1, "surface_cell": {"a": 7.4, "b": 7.4, "gamma": 120.0}}}, "values": {"mean_surface_energy_J_per_m2": 1.16, "work_function_eV": [3.61, 3.19], "mean_tensile_surface_stress_averaged_over_directions_N_per_m": 0.7, "outer_atoms_move_out_from_slab_middle_A": [{"Mg": 0.23, "Ir": -0.35}, {"Y": -0.2, "Ag": 0.17}]}, "ground_state": {"method": "r²SCAN", "program": "dft", "energy_above_hull_meV_per_atom": 12, "magnetic_order": "none"}, "run_times": {"this_property": ["The learned potential PET-OMat, first guess at the structure, which DFT may not use (9 atoms): 9 s on 4 vCPUs (AMD EPYC).", "The learned potential PET-OMat, screening and relaxations of candidate slabs, 4 runs (at most 112 atoms): from 25 s (1 face) to 3.1 min (10 faces) on 16 vCPUs (AMD EPYC), summing to 4.9 min.", "r²SCAN relaxation in a fixed cell, 5 runs (cell with vacuum, 5 steps): from 55 s (27 atoms, 25 k-points) to 4.0 min (54 atoms, 18 k-points) on 16 vCPUs (Intel Xeon), summing to 8.7 min.", "r²SCAN single point, 7 runs: from 26 s (27 atoms, 64 k-points, cell with vacuum) to 3.0 min (54 atoms, 42 k-points, cell with vacuum) on 16 vCPUs (Intel Xeon), summing to 10 min.", "r²SCAN single point, 3 runs (9 atoms): from 57 s (1,088 k-points) to 3.9 min (1,260 k-points) on 4 vCPUs (Intel Xeon), summing to 7.6 min.", "Together these used 6.9 vCPU-hours.", "These runs were for 5 cuts of its faces together."]}}